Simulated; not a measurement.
{"property": "core-level binding energies and their shifts (XPS)", "surface": "α-quartz SiO₂(0001) with 9.7 F per nm²", "species": "The face's own top atoms, with nothing added.", "structure_from": "r²SCAN+rVV10 in our DFT code relaxed it.", "series": ["Core levels of fluorinated SiO₂, changing its form and face", "Core levels of α-quartz SiO₂(0001), changing how the surface is ended"], "slab": "The slab was cut from the bulk crystal, with five planes of Si. Its lowest layers are held at the bulk's places, and their cut bonds are capped with OH. Its top was annealed with the learned potential PET-MAD-S 1.6, and r²SCAN+rVV10 then chose among several forms. Here its cell has 35 Si, 70 O, 14 H and 14 F in all, on 1.44 nm². Its highest filled level lies at its back.", "definition": "A binding energy is the energy that takes one electron out of that atom's core shell, with the other electrons relaxed and the nuclei held, as in the main line of an X-ray photoelectron spectrum (XPS). It counts from the clean face's vacuum level, with the substrate's own lines held where they are on the clean face, as spectra are aligned in practice. A measured spectrum counts from the sample's Fermi level, and so lies several eV lower, so it's the distances between the lines here, the substrate's included, that compare with one. A shift is this line less the other, so that a positive one is a higher binding energy. Its initial-state part is the change in the depth of the shell's Kohn–Sham level without a hole, and its final-state part is the rest, which is negative where the hole is better screened. Satellites, multiplets and vibrations are left out.", "method": "Plane-wave PAW DFT in VASP 6.6.1, in r²SCAN, HSE06 and PBEsol, all on that one structure, with a cutoff of 450 eV, real-space projectors, Gaussian smearing of 0.05 eV, the Γ point, and the Coulomb kernel cut off across the vacuum. The PAW files are Si_GW, O, H and F. Each energy is the difference of two self-consistent total energies, with and without the hole (ΔSCF). The hole is spherical and has no spin, and the rest of the core is frozen. The runs have no spin. The electron leaves the slab. Our own classical correction turns the thin slab, with a hole in every cell, into a thick solid with one hole. It treats the hole as a charge in a layered dielectric (after Komsa and Pasquarello, Phys. Rev. Lett. 110, 095505, 2013), whose permittivity is the slab's own answer to a field in r²SCAN. With a hole the bands' fillings are held, with few or no empty bands, so VASP's warnings of too few bands and of their order are expected. The energy is minimised until a step gains under 3 meV, or for at most 16 steps (twice, if those still gain over 30), in PBEsol from the ground state's orbitals, and then in each other functional from the last one's. That aims at the state which grows out of the ground state, though where the hole pulls an empty level down, electrons can drift into it. Charges are Bader's, from critic2, and count the hole's own. They're only a rough guide to a shift, since a hole makes its atom's basin swell, and the border between two atoms of one element moves easily. A bond here is a distance within about 0.4 Å of the sum of two covalent radii.", "scale": "The calculation gives only differences, so each functional is made to match one measured line of each element, which no shift depends on: F 1s at 694.31 eV in HF gas (as given by Beach, 1985); Si 2p3/2 at 107.1 eV in SiH4 gas (our estimate from the 107.3 eV that Ozaki et al., 2016 give for Si 2p, which we take for the doublet's centre); O 1s at 539.9 eV in H2O gas (as given by Ozaki et al., 2016).", "known_errors": "Our lab check was on OH, water and small molecules on oxides, half of them on TiO₂. r²SCAN missed 14 measured shifts between two lines of one element in one sample by 0.30 eV on average, or 11% of their mean size (HSE06 by 0.31 eV and PBEsol by 0.29 eV), and by 1.1 at most, and had the right sign in 14 of the 14 of 0.2 eV or more. It missed 4 distances between lines of unlike elements by 0.34 eV on average, or 0.16% (HSE06 by 0.26 eV and PBEsol by 0.53 eV), and by 0.5 at most. That met our own marks. It had no case like this one, with such a species on this sort of substrate, so these values' errors may be larger. On the molecules by which we chose the PAW files, r²SCAN's shifts differed on average from those of all-electron PySCF, whose whole core relaxes, by 0.03 eV for F (3%; 8 molecules; 0.01 eV in the final-state part alone), 0.18 eV for Si (7%; 6 molecules; 0.11 eV in the final-state part alone) and 0.03 eV for O (2%; 8 molecules; 0.05 eV in the final-state part alone). In tests on a few insulators and semiconductors, a line moved by 0.03 eV on average and 0.16 at most with the holes twice as far apart, at the same coverage (21 holes, in PBEsol); by 0.03 eV on average and 0.10 at most with a thicker slab (9 holes, in PBEsol); by 0.01 eV on average and 0.08 at most with a finer k-mesh (15 holes, in PBEsol); by 0.03 eV on average and 0.13 at most with a cutoff of 600 eV and exact projectors (9 holes, in r²SCAN). Between our thin slabs of one compound, the distance of the substrate's own lines from each other varies by up to about 0.4 eV (0.7 in SrTiO₃). A line also depends on its structure: bonds 0.02 Å shorter moved one molecule's Hf 4f by 0.22 eV.", "substrate": {"about": "Its own lines are of a hole on one atom near the clean slab's middle, which is only 5 Å under its outermost atoms, moved by their initial-state shifts to the mean of that element's atoms there.", "binding_energy_eV": {"Si 2p3/2": {"r²SCAN": 109.69, "HSE06": 109.76, "PBEsol": 109.4}, "O 1s": {"r²SCAN": 539.0, "HSE06": 539.0, "PBEsol": 538.93}}, "electronic_permittivity_in_the_slab's_middle_in_r²SCAN": 2.4}, "lines": [{"line": "F 1s", "atom": "F1", "which_is": "F bonded to Si", "atoms_like_it_with_itself": 7, "bond_lengths_ang": {"Si": [1.56]}, "height_over_the_clean_face's_outermost_heavy_atom_ang": 0.0, "binding_energy_eV": {"r²SCAN": 693.46, "HSE06": 693.44, "PBEsol": 693.37}, "in_r²SCAN": {"bader_charge_without_and_with_the_hole_e": [-0.82, 0.02], "correction_for_the_hole's_images_already_included_eV": 2.37}}, {"line": "Si 2p3/2", "atom": "Si2", "which_is": "Si bonded to 2 F and 2 O", "atoms_like_it_with_itself": 7, "bond_lengths_ang": {"F": [1.56, 1.57], "O": [1.6, 1.61]}, "height_over_the_clean_face's_outermost_heavy_atom_ang": -1.3, "binding_energy_eV": {"r²SCAN": 110.36, "HSE06": 110.45, "PBEsol": 110.04}, "shifts": [{"from": "the substrate's own line", "eV": {"r²SCAN": 0.68, "HSE06": 0.69, "PBEsol": 0.65}, "initial-state_part_in_r²SCAN_eV": 0.13, "final-state_part_in_r²SCAN_eV": 0.55}], "in_r²SCAN": {"bader_charge_without_and_with_the_hole_e": [3.26, 3.58], "correction_for_the_hole's_images_already_included_eV": 2.26}}, {"line": "O 1s", "atom": "O3", "which_is": "O bonded to 2 Si", "atoms_like_it_with_itself": 7, "bond_lengths_ang": {"Si": [1.6, 1.61]}, "height_over_the_clean_face's_outermost_heavy_atom_ang": -1.8, "binding_energy_eV": {"r²SCAN": 539.28, "HSE06": 539.29, "PBEsol": 539.22}, "shifts": [{"from": "the substrate's own line", "eV": {"r²SCAN": 0.28, "HSE06": 0.28, "PBEsol": 0.29}, "initial-state_part_in_r²SCAN_eV": -0.03, "final-state_part_in_r²SCAN_eV": 0.31}], "in_r²SCAN": {"bader_charge_without_and_with_the_hole_e": [-1.61, -0.88], "correction_for_the_hole's_images_already_included_eV": 2.21}}, {"line": "Si 2p3/2", "atom": "Si4", "which_is": "Si bonded to 4 O", "atoms_like_it_with_itself": 7, "bond_lengths_ang": {"O": [1.61, 1.61, 1.61, 1.62]}, "height_over_the_clean_face's_outermost_heavy_atom_ang": -3.0, "binding_energy_eV": {"r²SCAN": 109.8, "HSE06": 109.88, "PBEsol": 109.51}, "shifts": [{"from": "the substrate's own line", "eV": {"r²SCAN": 0.12, "HSE06": 0.12, "PBEsol": 0.11}, "initial-state_part_in_r²SCAN_eV": 0.01, "final-state_part_in_r²SCAN_eV": 0.11}], "in_r²SCAN": {"bader_charge_without_and_with_the_hole_e": [3.24, 3.53], "correction_for_the_hole's_images_already_included_eV": 2.14}}, {"line": "F 1s", "atom": "F5", "which_is": "F bonded to Si", "atoms_like_it_with_itself": 7, "bond_lengths_ang": {"Si": [1.57]}, "height_over_the_clean_face's_outermost_heavy_atom_ang": -0.9, "binding_energy_eV": {"r²SCAN": 693.49, "HSE06": 693.46, "PBEsol": 693.36}, "in_r²SCAN": {"bader_charge_without_and_with_the_hole_e": [-0.83, 0.0], "correction_for_the_hole's_images_already_included_eV": 2.3}}, {"line": "O 1s", "atom": "O6", "which_is": "O bonded to 2 Si", "atoms_like_it_with_itself": 7, "bond_lengths_ang": {"Si": [1.61, 1.61]}, "height_over_the_clean_face's_outermost_heavy_atom_ang": -2.4, "binding_energy_eV": {"r²SCAN": 539.33, "HSE06": 539.33, "PBEsol": 539.25}, "shifts": [{"from": "the substrate's own line", "eV": {"r²SCAN": 0.33, "HSE06": 0.33, "PBEsol": 0.32}, "initial-state_part_in_r²SCAN_eV": 0.08, "final-state_part_in_r²SCAN_eV": 0.25}], "in_r²SCAN": {"bader_charge_without_and_with_the_hole_e": [-1.61, -0.89], "correction_for_the_hole's_images_already_included_eV": 2.19}}], "agreement_of_the_functionals": {"shifts_whose_sign_they_agree_on": 4, "shifts_whose_sign_they_disagree_on": 0, "their_mean_span": "0.01 eV, or 4% of the shifts' mean size"}, "structure": {"about": "In Å, with z along the outward normal. The atoms with lines are numbered, and the slab's nearest atoms follow.", "cell_ang": [[12.878, 0.0, 0.0], [-6.439, 11.153, 0.0], [0.0, 0.0, 20.0]], "atoms": ["F1 0.00 0.00 0.00", "Si2 6.15 -7.00 -1.29", "O3 7.35 -6.10 -1.84", "Si4 -0.55 -6.68 -3.04", "F5 5.80 -3.63 -0.89", "O6 4.11 -2.36 -2.43", "Si 0.63 -0.63 -1.29", "F 5.52 -6.37 0.00", "Si 5.23 -2.22 -1.29", "F 6.71 -8.41 -0.89", "O -1.86 -5.98 -3.66", "Si 3.13 -3.50 -3.04", "Si 7.73 -5.09 -3.04", "O 0.43 -5.55 -2.43", "O 5.03 -7.14 -2.43", "O -0.93 -7.69 -1.84", "O 0.19 -7.50 -4.23", "F 4.60 -1.59 0.00", "F 1.20 -2.04 -0.89", "O 6.43 -1.32 -1.84", "O -0.49 -0.77 -2.43", "O 8.71 -3.96 -2.43", "O 2.75 -4.51 -1.84", "O 1.83 0.27 -1.84", "O 1.82 -2.79 -3.66", "O 8.47 -5.91 -4.23", "O 3.87 -4.31 -4.23", "O 6.42 -4.39 -3.66", "Si 4.05 -8.28 -3.04", "Si 1.55 -5.40 -1.29"]}, "run_times": ["the ground state of a slab in VASP, in PBEsol and then r²SCAN and then HSE06, with its answer to a field (133 atoms): 1,586 s on 16 vCPUs (AMD EPYC).", "a core hole of a slab in VASP, in PBEsol and then r²SCAN and then HSE06, 8 runs (133 atoms): 796 to 1,358 s each on 16 vCPUs (AMD EPYC)."]}